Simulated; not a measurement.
{"formula": "CoSeO3·2H2O", "space_group": "P2_1/c", "property": "refractive index and optical absorption", "method": {"name": "r²SCAN+U by independent particles, moved to HSE06's gap, without excitons, local fields, phonons or spin–orbit coupling", "program": "dft", "known_error": "We have no test on magnets, and in our tests on 54 other crystals with direct gaps over 1.2 eV, it missed the refractive index measured below the gap by 3% on average."}, "notes": ["In a magnet one shift for all transitions is crude, and those within an ion's own shell, which colour many such crystals, are missing.", "The onsets share the error of HSE06's gap. In our tests on 44 magnetic insulators of 3d metals, HSE06 missed the measured gap, mostly an edge of absorption, by 0.7 eV on average, and was usually too wide.", "The remaining notes are on the crystal's structure and ground state.", "In our tests on oxides, the gap in r²SCAN with a U missed measured ones by 0.5 eV on average, and was about as often too wide as too narrow.", "r²SCAN+U can choose the wrong magnetic order, or give one to a crystal that really has none."], "caution": "Some of these results are doubtful; see the notes after them.", "structure": {"cell": {"a": 6.511, "b": 8.72, "c": 9.29, "beta": 125.73}, "sites": [["Co", "4e", 0.1729, 0.1357, 0.0219], ["H", "4e", 0.0917, 0.1285, 0.6476], ["H", "4e", 0.3081, 0.0692, 0.629], ["H", "4e", 0.3057, 0.5173, 0.8009], ["H", "4e", 0.4344, 0.1462, 0.3775], ["Se", "4e", 0.2296, 0.656, 0.3372], ["O", "4e", 0.0841, 0.6694, 0.7649], ["O", "4e", 0.1412, 0.5963, 0.4706], ["O", "4e", 0.1662, 0.1396, 0.582], ["O", "4e", 0.4098, 0.0618, 0.2967], ["O", "4e", 0.4654, 0.2046, 0.0041]], "relaxed_in": "r²SCAN+U (U = 2.3 eV on Co)", "starting_structure": "a measured one from the Crystallography Open Database"}, "values": {"refractive_index_at_long_wavelengths": 1.74, "electronic_permittivity": 3.02, "refractive_index_at_589_nm": 1.76, "refractive_index_at_589_nm_by_polarisation": {"at 24° from c": 1.72, "along b": 1.76, "at 12° from a": 1.81}, "birefringence_at_long_wavelengths": 0.083, "birefringence_at_589_nm": 0.089, "abbe_number": 42, "onset_of_direct_absorption_at_1_per_μm_eV": 4.87, "onset_above_band_gap_eV": 0.05, "onset_of_direct_absorption_at_10_per_μm_eV": 5.96, "direct_absorption_at_589_nm_per_μm": 0, "efficiency_of_an_ideal_solar_cell_0.5_μm_thick_by_direct_absorption_percent": 0.0}, "measured": ["Measured: refractive index 1.728 (cobaltomenite, at 589 nm, single value for biaxial crystal)."], "ground_state": {"method": "r²SCAN+U", "program": "dft", "energy_above_hull_meV_per_atom": 0, "magnetic_order": "antiferromagnetic"}, "notes_on_the_results": {"notes": ["Every transition is moved up by 1.13 eV, which makes the least direct gap 4.83 eV, as in HSE06. That is also its band gap, to within 0.02 eV.", "The transition across r²SCAN+U's least direct gap is weak: its Kane energy 2|p|²/m is 0.02 eV, as a mean over polarisations. That is summed over the 2 transitions within about 0.03 eV of the lowest. The first transition at that point whose mean Kane energy is 1 eV or more lies 1.78 eV higher.", "Some polarisation reaches 1 per μm at 4.83 eV, but from 5.28 to 5.48 eV none does, and only at 5.64 eV do they all. The first polarisation lies along b and the last nearly perpendicular to the ab plane, 90° apart. In between, the strongest absorption falls back to 0.37 per μm, at 5.41 eV.", "Up to 12 eV, the mean ε₂, smoothed by 0.1 eV, has a peak of 3.0 at 8.5 eV.", "A weaker band lies below the main absorption, and the onset at 1 per μm may be either's."]}, "run_times": {"this_property": ["HSE06 single point with band energies (88 atoms, 6 k-points, bands at 6 k-points, spin-polarised): 98 s on 32 vCPUs (AMD EPYC).", "r²SCAN+U single point with independent-particle optics (88 atoms, 48 k-points, 12-point k-mesh for the optics, 517 bands, k·p interpolation between the k-points, spin-polarised): 4.0 min on 16 vCPUs (AMD EPYC).", "r²SCAN+U single point with independent-particle optics (88 atoms, 48 k-points, 1 k-point for the optics, 172 empty bands, spin-polarised): 4.6 min on 16 vCPUs (AMD EPYC).", "Together these used 3.2 vCPU-hours."]}}